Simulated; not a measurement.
{"formula": "Sc6GaP2", "space_group": "Immm", "property": "magnetic ground state among collinear orders", "method": {"name": "r²SCAN", "program": "dft", "known_error": "On metals with no moment on V to Ni or in an f shell in our tests, it told rightly whether a magnet has a net moment or is an antiferromagnet in 4 of 7, gave moments to 7 of 18 that have no magnetic order, and made weak magnets' moments several times too large. Its competing phases and elements may have used any of our builds. Put on one zero, their energies agreed within 0.13 meV per atom in nine of ten, but about one magnetic run in fifty ended in another state."}, "notes": ["The moments are spins alone, and a site's is that within a sphere whose radius is about 0.4 of its atom's shortest bond.", "A label such as Sc1 counts that element's sites, in the structure's order."], "caution": "Some of these results are doubtful; see the notes after them.", "structure": {"cell": {"a": 8.459, "b": 8.505, "c": 9.909}, "sites": [["Sc", "8l", 0, 0.1932, 0.246], ["Sc", "8m", 0.3007, 0, 0.3385], ["Sc", "8n", 0.2917, 0.1787, 0], ["Ga", "2a", 0, 0, 0], ["Ga", "2c", 0.5, 0.5, 0], ["P", "4g", 0, 0.3199, 0], ["P", "4j", 0.5, 0, 0.1454]], "relaxed_in": "r²SCAN", "starting_structure": "a calculated one from the Alexandria database"}, "values": {"magnetic_order": "antiferromagnetic", "kind_of_order_is_decided_in_this_method": true, "net_moment_μB_per_formula_unit": 0.0, "site_moments_μB": {"Sc1": [0.32, -0.32], "Sc2": [0.23, -0.23], "Sc3": [0.27, -0.27], "Ga2": [0.13, -0.13]}, "list_of_orders": [{"order": "the ground state's order (spins opposed in none of the Sc1–Sc2 pairs at 3.17 Å, all at 3.21 Å, none of the Sc2–Sc2 pairs at 3.22 Å and none of the Sc1–Sc1 pairs at 3.30 Å)", "energy_meV_per_magnetic_atom": -5.4}, {"order": "parallel spins", "energy_meV_per_magnetic_atom": 0}, {"order": "spins opposed in none of the Sc1–Sc2 pairs at 3.17 Å, none at 3.21 Å, all of the Sc2–Sc2 pairs at 3.22 Å and none of the Sc1–Sc1 pairs at 3.30 Å (0.2 μB on only 1/3 of the Sc)", "energy_meV_per_magnetic_atom": 7.6}]}, "ground_state": {"method": "r²SCAN", "program": "dft", "energy_above_hull_meV_per_atom": 59}, "notes_on_the_results": {"notes": ["By their coarse meshes of k-points, the list's energies can be several meV off.", "Spins are parallel out to 3.20 Å, and opposed in all of the Sc1–Sc2 pairs at 3.22 Å and in none of the Sc1–Sc3 pairs at 3.26 Å. DFT often gives a metal weak moments that the real one lacks, so this one's may not be real.", "This is the lowest state found from 24 collinear starts. The list's distances and energies, per Sc, are from rougher runs with fewer k-points, on the structure relaxed from parallel spins. With the two compared states relaxed and with the full k-points, this state lies 5.5 meV per Sc below parallel spins. The list leaves out further states, from +8.3 up."]}}